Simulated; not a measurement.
{"formula": "TaON", "space_group": "C2/m", "property": "point defect", "of": {"defect": "C on N's site", "site": ["N", "4i", 0.2586, 0, 0.1476]}, "method": {"name": "r²SCAN supercell at one k-point, searched from several starting structures in PBEsol, relaxed in VASP, given its energies by single points in our DFT code, corrected for its size, and set against HSE06's band edges", "program": "VASP 6.6.1 for the supercells' structures, with our DFT code for their energies, our DFT code for the band edges and the permittivity, and pydefect 0.10.1 for the correction", "known_error": "Twenty-four acceptors' levels were 0.26 eV from measured ones on average, and mostly too deep; formation energies were 0.5 eV off for Schottky and Frenkel pairs, nearly all in halides, and a like calculation of neutral oxygen vacancies was 0.8 eV off. All those tests but the oxygen vacancies' had VASP's energies for the supercells, and not our DFT code's. The cells weren't relaxed again in our DFT code, which would usually change the energies only slightly. A capture's relaxation and emission peak are more sensitive to that."}, "notes": ["No charge more positive than +3 was calculated, though it may reach one, so a level may be missing, and the formation energy too high. Only the nearest neighbours are listed, so longer bonds may be left out. In such a compound of Ta, HSE06's gap may be too wide as well as too narrow, and the levels' depths err with it. The edges' error also passes into the formation energies of charged states, and of those with a shallow or localised carrier.", "The remaining notes are on the crystal's structure and ground state.", "A real form can lie above another if it is made at high pressure or temperature. DFT can also misrank two forms, as r²SCAN puts rutile above anatase, and hcp Co above bcc.", "The gap in r²SCAN is typically 20 to 30% too narrow, by our tests."], "values": {"host_band_gap_eV": 3.38, "stable_charges": [3, -1], "further_charges_may_be_stable": true, "transition_levels": [{"charges": "+3/-1", "above_valence_band_eV": 1.49, "below_conduction_band_eV": 1.89}], "formation_energy_with_fermi_level_at_valence_band_top_eV": {"+3": null, "+2": 0.15, "+1": null, "0": 3.2, "-1": 4.37}, "formation_energy_with_fermi_level_in_mid_gap_eV": 2.68, "growth_for_these_energies": {"favours_the_defect": "most", "chemical_potentials_from_elements_at_0_K_eV": {"C": 0.0, "N": -1.11}, "in_equilibrium_with": ["elemental C", "solid Ta₃O₆N from the Materials Project", "solid TaN from the Materials Project"]}, "capture_of_a_carrier": {"charge_before": 0, "captures": "electron", "zero_phonon_line_eV": 2.21, "relaxation_energy_eV": 0.64, "mean_phonon_energy_meV": 60, "huang_rhys_factor": null, "classical_barrier_to_nonradiative_capture_eV": null, "emission_peak_if_radiative_eV": 1.57, "emission_width_at_300_K_eV": 0.51}}, "structure": {"cell": {"a": 13.063, "b": 3.857, "c": 6.722, "beta": 107.68}, "sites": [["Ta", "4i", 0.1023, 0, 0.2078], ["Ta", "4i", 0.1885, 0, 0.8049], ["O", "4i", 0.1403, 0, 0.5065], ["O", "4i", 0.3649, 0, 0.7892], ["N", "4i", 0.0543, 0, 0.863], ["N", "4i", 0.2586, 0, 0.1476]], "relaxed_in": "r²SCAN", "starting_structure": "a measured one from the Crystallography Open Database"}, "ground_state": {"method": "r²SCAN", "program": "our DFT code", "energy_above_hull_meV_per_atom": 42, "magnetic_order": "none"}, "notes_on_the_results": {"notes": ["Charges from +3 to −1 were calculated, in a supercell of 72 atoms whose images lie 9.7 Å apart. There, at one mean-value k-point, away from Γ, VASP relaxed 14 defect structures with PBEsol, and then, with r²SCAN, the best at each charge that the defect held. A relaxation stops, often at its first step in the second functional, once it is predicted to gain under 4 meV more in the first or 8 meV in the second, and that gain is counted. One that runs out of steps may have up to 50 meV left. The size correction (after Kumagai and Oba) uses a static permittivity of 31 to 41 by axis. Of two sites it is on the one that is lowest at a charge of −1, by 0.18 eV in PBEsol. Its other charges were started only there, and on another site its levels may differ.", "Aligned by the mean electrostatic potential, HSE06's valence-band top lies 0.51 eV below r²SCAN's, and its conduction-band bottom 0.24 eV above r²SCAN's, whose gap is 2.63 eV with the supercell's settings. These values leave out spin–orbit coupling, which hardly changes the ground state's gap. Unless it is said below, a deep level stays put while those edges move, so its depth changes by that edge's shift.", "The formation energies and levels are from single points in our DFT code with r²SCAN, at the same k-point, on the structures that VASP relaxed: the perfect cell's and the defect's at charges of +3, +2, +1, 0 and −1, and also as the trapped hole distorts it. The elements' energies are our DFT code's too, as the chemical potentials are. The structures, the spins, the orbitals that decide which states count and the relaxation that follows a capture are VASP's. So are r²SCAN's own gap and band edges above.", "The level (+3/−1) takes more than one electron at once, but a charge between may be stable, so a negative U isn't shown.", "At a charge of −1, it has 4 Ta at 2.05 to 2.17 Å, where N had 4 Ta at 2.04 to 2.21 Å. At a charge of +3, it has 1 N at 1.35 Å and 2 Ta at 2.06 to 2.16 Å, where N had 4 Ta at 2.04 to 2.21 Å (of which 2 Ta are now 2.67 to 2.75 Å away), and lies 0.8 Å off the site.", "At a charge of +1 it or the atoms near it can rearrange, but the best such structure that was found didn't come out stable: it has 1 N at 1.61 Å and 4 Ta at 2.10 to 2.23 Å, where N had 4 Ta at 2.04 to 2.21 Å, and lies 0.6 Å off the site.", "At a charge of 0 the defect can capture an electron from the conduction-band bottom, which frees 2.21 eV. The atoms then move, by 2.3 amu^½ Å in mass-weighted distance, and give 0.64 eV to phonons, so the emission peaks at 1.57 eV. Of that relaxation, 0.23 eV is the correction for the cell's size, mostly for the ions' polarisation beyond it. The motion and its forces are only those within the cell. By the forces that set off that motion, the phonons' mean energy is 60 meV. That makes the band 0.46 eV wide at half its height in the cold, and 0.51 eV at 300 K. The classical barrier to capture and the Huang–Rhys factor are too sensitive to the small forces that were left on the initial structure to be given. Any error in HSE06's gap passes into these energies. This capture is at the level (0/−1), 1.17 eV above the valence-band top and 2.21 eV below the conduction-band bottom. That isn't among the levels above, since the state at a charge of 0 misses being stable by 0.32 eV where it comes nearest. In that state, with one unpaired electron and 41% of the atoms' spin on one C, it has 4 Ta at 2.07 to 2.27 Å, where N had 4 Ta at 2.04 to 2.21 Å. Stiff modes rule the phonons' mean energy, so a Huang–Rhys factor made from it would be a lower bound. In our tests in GaN, this method's emission peaks were 0.15 to 0.9 eV too low.", "N₂ and O₂ are taken as no richer than at 1000 K and 1 bar, and all else is at 0 K. With the Fermi level near enough to the valence-band top its energy is below zero, so it would form until it had pushed the Fermi level back.", "With two or more holes, this defect may have a lower structure than the search found, since the atoms around it can then bond or move in more ways than were tried. So the values that this is likeliest to change aren't given, and the others are for the structures that were found.", "The remaining notes are on the crystal's structure and ground state.", "The crystal lies 42 meV per atom above another structure of this formula, a measured one (COD 1525454) in space group P2_1/c."]}, "run_times": {"this_property": ["Our DFT code, r²SCAN single point, 8 runs: from 8 s (12 atoms, 72 k-points) to 2.0 min (72 atoms, 1 k-point, spin-polarised, charged cell) on 4 vCPUs, summing to 8.3 min.", "Our DFT code, HSE06 single point with band energies (12 atoms, 72 k-points, bands at 7 k-points): 78 s on 16 vCPUs (AMD EPYC).", "Our DFT code, r²SCAN single point with band energies, 2 runs (12 atoms, 135 k-points): 10 s (bands at 4 k-points) and 21 s (bands at 16 k-points) on 4 vCPUs.", "Our DFT code, r²SCAN DFPT Γ-point phonons, permittivity and Born charges with their ground state (12 atoms, 96 k-points, further k-points of its own for the field's response): 35 s on 16 vCPUs (AMD EPYC).", "pydefect, finite-size charge corrections, 27 runs: 2 to 3 s each on 4 vCPUs, summing to 64 s.", "Its runs, timed or not, include those on the perfect crystal, and any on an element, but not those behind its hull of competing phases."]}}